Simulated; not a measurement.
{"material": "ScNiGa₂ on BAs(001)", "family": "metallic compounds on III–V and II–VI semiconductors", "design": {"semiconductor": "BAs", "face": "(001)", "contact": "ScNiGa2"}, "name": "ScNiGa₂ on BAs(001)", "semiconductor": "BAs", "semiconductor_face": "(001)", "contact": "ScNiGa2", "contact_structure": "relaxed from COD 1522446", "contact_space_group": "Cmcm", "spin": "none, so any magnetic order is left out", "terminating_element": null, "segregated_element": null, "method": "Periodic cells of alternating semiconductor and contact, each with two interfaces and its own orientation of the contact, which takes the strain. The learned potential PET-MAD chose each cell's endings and arrangement. Our DFT code then relaxed all but the semiconductor's middle in r²SCAN (PAW, 480 eV). A barrier joins r²SCAN's Fermi level to the bulk's HSE06 band edges through the electrostatic potential in that middle, with spin–orbit coupling in the valence edge. It and the interface energy are means of the cell's two interfaces. The interface energy is against the bulk semiconductor and the strained contact, whose strain energy is the learned potential's, at the chemical potentials given, which are in the middle of any range that is left free, and against the pure element for any added atoms. That with no reservoir has each cell at the potentials that favour it least, of those that the two crystals allow. A relaxation has settled once its forces are under 0.12 eV/Å and the next step promises under 0.03 eV, or once they are under 0.35 eV/Å and two steps have gained under 0.03 eV.", "check_against_measurements": {"summary": "This method failed its comparison with measurements on such contacts. Against 47 published barriers of cleanly laid contacts on III–V crystals, nearly all pure metals and two on an antimony-covered face, it was 0.30 eV off (root mean square), and 0.19 eV too low on average. The difference between two contacts on one crystal was 0.22 eV off, which is worse than the 0.17 eV of predicting none, though the difference between two semiconductors under one metal did beat that. These compounds, the ordered alloys and interface energies are unchecked. So these values are this method's, and aren't known to be a real contact's.", "properties": {}}, "notes": ["with one cell, the barrier is that of the arrangement found, and another search could give a different one", "arsenic's chemical potential is against its layers as r²SCAN relaxed them, which lie much further apart than in grey arsenic", "every interface is clean and at 0 K; the search lets the outer 3 to 4 Å of each crystal mix, which for a reactive metal can take up most or all of the contact, as that may be only 11 Å thick", "the search is short and can miss the lowest arrangement, and the barriers have no image lowering or band bending", "the k-mesh is shifted to leave out the zone's centre, so states at a band's very edge aren't sampled; a negative barrier means that the Fermi level lies in the band, and its size is rough", "VASP supplied the band edges' small steps from the k-mesh to the true extrema, and the spin–orbit shift"], "caution": "Some of these results are doubtful; see the notes after them.", "electron_barrier_eV": 1.01, "hole_barrier_eV": 0.75, "hse06_band_gap_eV": 1.76, "interface_energy_J_per_m2": 0.7, "interface_energy_with_no_reservoir_J_per_m2": 2.19, "values_are": "means over the cells", "cells_without_a_result": 0, "barrier_standard_error_eV": 0.19, "barrier_standard_error_is": "from the difference between a cell's two interfaces", "chemical_potentials_against_the_elements_eV": {"B": -0.1, "As": -0.1, "Sc": -0.93, "Ni": -0.93, "Ga": -0.46}, "cells": [{"contact_face": "(110)", "contact_strains_percent": [5.6, -1.6], "area_angstrom2": 68.7, "formula": "As61B54Ga24Ni13Sc19", "electron_barrier_eV": 1.01, "hole_barrier_eV": 0.75, "interface_energy_J_per_m2": 0.7, "rough_electron_barriers_at_the_semiconductors_upper_and_lower_faces_from_the_field_in_its_middle_eV": [0.82, 1.2], "k_mesh": [4, 4, 1], "largest_force_eV_per_angstrom": 0.077, "relaxation_settled": true, "thickest_mixed_layer_angstrom": 1.0, "contact_atoms": 56, "contact_atoms_over_3.6_angstrom_from_the_semiconductors": 37, "structure_from_the_learned_potential": {"lattice_angstrom": [[6.769, 0.0, 0.0], [0.0, 10.154, 0.0], [0.22, -3.41, 37.039]], "species": ["Ga", "Ga", "Ga", "Ga", "Ga", "Ga", "Ga", "Ga", "Ni", "Ni", "Sc", "Sc", "Sc", "Sc", "Ni", "As", "Sc", "As", "As", "As", "As", "As", "As", "B", "B", "B", "B", "B", "B", "As", "As", "As", "As", "As", "As", "B", "B", "B", "B", "B", "B", "As", "As", "As", "As", "As", "As", "B", "B", "B", "B", "B", "B", "As", "As", "As", "As", "As", "As", "B", "B", "B", "B", "B", "B", "As", "As", "As", "As", "As", "As", "B", "B", "B", "B", "B", "B", "As", "As", "As", "As", "As", "As", "B", "B", "B", "B", "B", "B", "As", "As", "As", "As", "As", "As", "B", "B", "B", "B", "B", "B", "As", "As", "As", "As", "As", "As", "B", "B", "B", "B", "B", "B", "As", "As", "As", "As", "As", "As", "B", "B", "B", "B", "B", "B", "As", "As", "As", "As", "As", "As", "Sc", "Sc", "Sc", "Sc", "Sc", "Sc", "Ni", "Ni", "Ga", "Ga", "Ga", "Ga", "Ga", "Ga", "Ga", "Ga", "Ni", "Ni", "Sc", "Sc", "Sc", "Sc", "Ni", "Ni", "Ga", "Ga", "Ga", "Ga", "Ga", "Ga", "Ga", "Ga", "Ni", "Ni", "Sc", "Sc", "Sc", "Sc", "Ni", "Ni"], "cartesian_positions_angstrom": [[2.831, 3.448, -16.33], [0.115, 3.505, -16.305], [2.882, 8.453, -16.212], [0.14, 8.496, -16.157], [3.538, 0.806, -15.466], [6.208, 5.858, -15.192], [3.578, 5.838, -15.17], [6.178, 0.8, -15.141], [1.37, 2.098, -14.855], [1.52, 7.12, -14.602], [4.87, 3.326, -14.203], [4.966, 8.255, -14.019], [1.715, 9.635, -13.875], [1.52, 4.58, -13.768], [4.613, 0.595, -13.323], [2.738, 2.025, -13.057], [0.05, 1.581, -12.133], [1.654, 7.065, -11.516], [5.148, 3.631, -11.476], [5.061, 7.076, -11.447], [4.979, 9.72, -11.322], [1.772, 3.679, -11.286], [1.676, 9.677, -11.243], [3.374, 6.853, -10.231], [6.747, 6.848, -10.235], [0.01, 3.424, -10.205], [3.483, 3.433, -10.188], [6.724, 10.049, -10.134], [3.356, 10.044, -10.087], [3.401, 1.692, -9.042], [0.018, 5.134, -9.018], [3.418, 5.133, -9.016], [6.766, 1.685, -9.011], [6.739, 8.425, -8.877], [3.362, 8.42, -8.864], [1.709, 1.693, -7.822], [5.067, 1.682, -7.808], [1.712, 5.108, -7.812], [5.092, 5.113, -7.798], [1.672, 8.449, -7.709], [5.058, 8.438, -7.703], [1.695, 3.398, -6.623], [5.081, 3.395, -6.619], [1.691, 0.018, -6.577], [5.075, 0.009, -6.572], [1.688, 6.755, -6.55], [5.085, 6.753, -6.54], [3.382, 0.014, -5.379], [3.386, 3.387, -5.41], [3.383, 6.759, -5.364], [-0.001, 0.015, -5.38], [0.003, 3.386, -5.41], [0.003, 6.757, -5.358], [3.384, 1.703, -4.191], [3.384, 5.068, -4.187], [3.385, 8.466, -4.188], [0.001, 1.703, -4.191], [0.001, 5.067, -4.184], [0.003, 8.466, -4.186], [5.077, 8.461, -2.992], [5.077, 1.692, -2.992], [5.077, 5.077, -2.992], [1.692, 8.461, -2.992], [1.692, 1.692, -2.992], [1.692, 5.077, -2.992], [5.077, 0.0, -1.795], [5.077, 3.384, -1.795], [5.077, 6.769, -1.795], [1.692, 0.0, -1.795], [1.692, 3.384, -1.795], [1.692, 6.769, -1.795], [0.0, 6.769, -0.598], [0.0, 0.0, -0.598], [0.0, 3.384, -0.598], [3.384, 6.769, -0.598], [3.384, 0.0, -0.598], [3.384, 3.384, -0.598], [0.0, 8.461, 0.598], [0.0, 1.692, 0.598], [0.0, 5.077, 0.598], [3.384, 8.461, 0.598], [3.384, 1.692, 0.598], [3.384, 5.077, 0.598], [1.692, 5.077, 1.795], [1.692, 8.461, 1.795], [1.692, 1.692, 1.795], [5.077, 5.077, 1.795], [5.077, 8.461, 1.795], [5.077, 1.692, 1.795], [1.692, 6.769, 2.992], [1.692, 0.0, 2.992], [1.692, 3.384, 2.992], [5.077, 6.769, 2.992], [5.077, 0.0, 2.992], [5.077, 3.384, 2.992], [3.388, 3.393, 4.185], [3.382, 6.756, 4.189], [3.386, 0.0, 4.184], [-0.005, 3.393, 4.185], [0.001, 6.756, 4.189], [-0.002, -0.0, 4.184], [3.385, 5.068, 5.419], [3.383, 8.447, 5.363], [3.39, 1.71, 5.365], [-0.004, 5.069, 5.419], [0.002, 8.446, 5.363], [-0.006, 1.71, 5.365], [1.691, 1.705, 6.537], [5.076, 8.45, 6.545], [1.692, 8.464, 6.552], [5.076, 1.696, 6.564], [1.69, 5.059, 6.632], [5.074, 5.07, 6.644], [1.693, 0.038, 7.678], [5.078, 10.128, 7.683], [1.692, 6.784, 7.765], [5.075, 6.81, 7.818], [5.075, 3.358, 7.825], [1.689, 3.323, 7.827], [3.388, 0.0, 8.836], [6.767, 0.002, 8.838], [0.075, 6.824, 9.021], [3.306, 6.823, 9.024], [3.423, 3.315, 9.066], [6.724, 3.315, 9.067], [3.177, 8.632, 10.179], [0.199, 8.63, 10.18], [3.332, 5.089, 10.25], [0.051, 5.094, 10.249], [3.532, 1.48, 10.264], [6.611, 1.482, 10.268], [5.075, 6.92, 10.795], [1.69, 3.185, 10.909], [5.078, 9.603, 12.021], [5.085, 4.269, 12.173], [1.696, 0.276, 12.24], [1.698, 5.681, 12.56], [5.089, 1.801, 13.148], [5.085, 6.816, 13.21], [0.342, 8.084, 13.568], [3.059, 8.087, 13.565], [2.984, 3.032, 13.551], [0.42, 3.037, 13.552], [6.489, 0.327, 14.49], [3.679, 0.332, 14.49], [6.462, 5.409, 14.624], [3.711, 5.405, 14.624], [1.699, 1.625, 15.071], [1.708, 6.723, 15.129], [5.08, 7.93, 15.687], [5.086, 2.813, 15.562], [1.702, 9.193, 16.156], [1.704, 4.102, 16.178], [5.078, 0.25, 16.575], [5.086, 5.315, 16.654], [3.04, 1.529, 17.132], [3.038, 6.583, 17.216], [0.357, 1.528, 17.13], [0.368, 6.584, 17.184], [6.426, 3.922, 18.198], [6.424, 9.049, 18.151], [3.747, 3.945, 18.214], [3.735, 9.034, 18.175], [1.682, 5.207, 18.772], [1.702, 0.177, 18.675], [5.134, 6.409, 19.219], [5.087, 1.369, 19.164], [1.619, 7.701, 19.717], [1.708, 2.638, 19.773], [5.121, 8.93, 20.204], [5.112, 3.812, 20.281]]}, "structure_relaxed_in_r2scan": {"lattice_angstrom": [[6.769, 0.0, 0.0], [0.0, 10.154, 0.0], [0.195, -3.358, 37.131]], "species": ["Ga", "Ga", "Ga", "Ga", "Ga", "Ga", "Ga", "Ga", "Ni", "Ni", "Sc", "Sc", "Sc", "Sc", "Ni", "As", "Sc", "As", "As", "As", "As", "As", "As", "B", "B", "B", "B", "B", "B", "As", "As", "As", "As", "As", "As", "B", "B", "B", "B", "B", "B", "As", "As", "As", "As", "As", "As", "B", "B", "B", "B", "B", "B", "As", "As", "As", "As", "As", "As", "B", "B", "B", "B", "B", "B", "As", "As", "As", "As", "As", "As", "B", "B", "B", "B", "B", "B", "As", "As", "As", "As", "As", "As", "B", "B", "B", "B", "B", "B", "As", "As", "As", "As", "As", "As", "B", "B", "B", "B", "B", "B", "As", "As", "As", "As", "As", "As", "B", "B", "B", "B", "B", "B", "As", "As", "As", "As", "As", "As", "B", "B", "B", "B", "B", "B", "As", "As", "As", "As", "As", "As", "Sc", "Sc", "Sc", "Sc", "Sc", "Sc", "Ni", "Ni", "Ga", "Ga", "Ga", "Ga", "Ga", "Ga", "Ga", "Ga", "Ni", "Ni", "Sc", "Sc", "Sc", "Sc", "Ni", "Ni", "Ga", "Ga", "Ga", "Ga", "Ga", "Ga", "Ga", "Ga", "Ni", "Ni", "Sc", "Sc", "Sc", "Sc", "Ni", "Ni"], "cartesian_positions_angstrom": [[2.874, 3.431, -16.39], [0.141, 3.512, -16.361], [2.934, 8.448, -16.285], [0.134, 8.507, -16.216], [3.569, 0.808, -15.544], [6.247, 5.867, -15.268], [3.615, 5.834, -15.291], [6.18, 0.797, -15.194], [1.376, 2.071, -14.936], [1.554, 7.109, -14.763], [4.93, 3.358, -14.252], [4.949, 8.23, -14.065], [1.719, 9.663, -13.985], [1.597, 4.618, -13.803], [4.626, 0.589, -13.365], [2.777, 2.036, -13.172], [0.08, 1.652, -12.181], [1.668, 7.006, -11.452], [5.122, 3.687, -11.475], [5.064, 7.007, -11.434], [4.985, 9.706, -11.362], [1.752, 3.686, -11.3], [1.671, 9.658, -11.292], [3.374, 6.833, -10.207], [6.75, 6.835, -10.208], [-0.007, 3.439, -10.196], [3.466, 3.426, -10.197], [6.722, 10.045, -10.169], [3.352, 10.041, -10.133], [3.389, 1.678, -9.056], [0.007, 5.128, -8.998], [3.41, 5.12, -8.998], [6.758, 1.682, -9.025], [6.74, 8.432, -8.892], [3.364, 8.426, -8.882], [1.701, 1.684, -7.83], [5.062, 1.674, -7.82], [1.705, 5.103, -7.798], [5.085, 5.107, -7.784], [1.672, 8.451, -7.717], [5.059, 8.446, -7.711], [1.691, 3.386, -6.622], [5.075, 3.384, -6.619], [1.688, 0.015, -6.58], [5.071, 0.01, -6.574], [1.686, 6.758, -6.552], [5.079, 6.758, -6.544], [3.38, 0.012, -5.381], [3.383, 3.382, -5.408], [3.381, 6.762, -5.365], [-0.003, 0.013, -5.381], [-0.001, 3.381, -5.409], [-0.0, 6.76, -5.359], [3.383, 1.699, -4.191], [3.383, 5.068, -4.189], [3.384, 8.465, -4.187], [-0.0, 1.699, -4.191], [-0.001, 5.066, -4.187], [0.001, 8.465, -4.186], [5.077, 8.461, -2.992], [5.077, 1.692, -2.992], [5.077, 5.077, -2.992], [1.692, 8.461, -2.992], [1.692, 1.692, -2.992], [1.692, 5.077, -2.992], [5.077, 0.0, -1.795], [5.077, 3.384, -1.795], [5.077, 6.769, -1.795], [1.692, 0.0, -1.795], [1.692, 3.384, -1.795], [1.692, 6.769, -1.795], [0.0, 6.769, -0.598], [0.0, 0.0, -0.598], [0.0, 3.384, -0.598], [3.384, 6.769, -0.598], [3.384, 0.0, -0.598], [3.384, 3.384, -0.598], [0.0, 8.461, 0.598], [0.0, 1.692, 0.598], [0.0, 5.077, 0.598], [3.384, 8.461, 0.598], [3.384, 1.692, 0.598], [3.384, 5.077, 0.598], [1.692, 5.077, 1.795], [1.692, 8.461, 1.795], [1.692, 1.692, 1.795], [5.077, 5.077, 1.795], [5.077, 8.461, 1.795], [5.077, 1.692, 1.795], [1.692, 6.769, 2.992], [1.692, 0.0, 2.992], [1.692, 3.384, 2.992], [5.077, 6.769, 2.992], [5.077, 0.0, 2.992], [5.077, 3.384, 2.992], [3.388, 3.392, 4.188], [3.383, 6.756, 4.193], [3.386, -0.0, 4.188], [-0.003, 3.392, 4.188], [0.001, 6.756, 4.193], [-0.002, -0.0, 4.188], [3.386, 5.067, 5.423], [3.384, 8.445, 5.369], [3.389, 1.71, 5.37], [-0.001, 5.067, 5.423], [0.001, 8.445, 5.37], [-0.004, 1.709, 5.37], [1.692, 1.698, 6.542], [5.077, 8.455, 6.55], [1.693, 8.455, 6.557], [5.077, 1.701, 6.567], [1.693, 5.054, 6.642], [5.077, 5.072, 6.652], [1.693, 0.021, 7.69], [5.076, 10.144, 7.697], [1.693, 6.778, 7.789], [5.077, 6.81, 7.824], [5.077, 3.355, 7.845], [1.692, 3.316, 7.84], [3.381, 0.002, 8.837], [6.772, 0.001, 8.836], [0.07, 6.816, 9.028], [3.317, 6.814, 9.03], [3.428, 3.311, 9.081], [6.725, 3.312, 9.08], [3.21, 8.632, 10.179], [0.176, 8.632, 10.178], [3.351, 5.087, 10.257], [0.038, 5.09, 10.254], [3.524, 1.465, 10.281], [6.631, 1.463, 10.28], [5.078, 6.945, 10.872], [1.691, 3.183, 10.915], [5.08, 9.708, 11.892], [5.083, 4.303, 12.218], [1.699, 0.23, 12.103], [1.694, 5.654, 12.566], [5.086, 1.847, 13.193], [5.084, 6.822, 13.247], [0.344, 8.065, 13.552], [3.056, 8.068, 13.537], [2.972, 3.021, 13.548], [0.422, 3.029, 13.552], [6.484, 0.319, 14.472], [3.682, 0.32, 14.464], [6.48, 5.411, 14.638], [3.694, 5.404, 14.639], [1.7, 1.615, 15.065], [1.714, 6.711, 15.149], [5.07, 7.951, 15.698], [5.078, 2.828, 15.578], [1.712, 9.176, 16.118], [1.699, 4.084, 16.195], [5.068, 0.256, 16.569], [5.087, 5.332, 16.66], [3.043, 1.53, 17.146], [3.034, 6.605, 17.241], [0.355, 1.516, 17.138], [0.369, 6.607, 17.203], [6.427, 3.947, 18.202], [6.432, 9.073, 18.146], [3.74, 3.983, 18.215], [3.73, 9.056, 18.195], [1.674, 5.234, 18.807], [1.701, 0.178, 18.698], [5.132, 6.461, 19.224], [5.092, 1.405, 19.189], [1.588, 7.719, 19.747], [1.705, 2.666, 19.76], [5.149, 8.977, 20.229], [5.121, 3.854, 20.276]]}}], "notes_on_the_results": {"notes": ["in cell 1 the two interfaces together are rich in the semiconductor's anions, as the search could choose among a face's endings and add atoms; a real contact with fewer to draw on could have another barrier", "the search could add or remove atoms at the chemical potentials given, as if from a reservoir, and the interface energy includes what that gained; had the two crystals been their only source, with pure elements left over, the same cells would give 2.19 J/m², or less if those elements reacted in turn"]}, "run_times": ["structure search with the learned potential PET-MAD (171 atoms): 933 s on 16 vCPUs (AMD EPYC).", "r²SCAN relaxation in our DFT code (171 atoms): 215 s on 16 vCPUs (AMD EPYC).", "r²SCAN single point in our DFT code (171 atoms): 2,192 s on 16 vCPUs (Intel Xeon)."]}